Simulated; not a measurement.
{"formula": "HfPd2Cu", "space_group": "Pmmn", "property": "orbital make-up of the electronic states", "method": {"name": "r²SCAN, with Löwdin's projections of the states", "program": "our DFT code", "known_error": "In our tests on 61 crystals, our DFT code and VASP agreed within 0.05 eV on a centre and 1 point on a share nine times in ten, but another choice of orbitals often changes a share by 10 to 60% of itself, and typically moves a centre by 0.1 eV, or by 0.3 for an early metal's d and 0.7 for a metal's p."}, "notes": ["Our DFT code projects the states on free atoms' orbitals, made orthogonal by Löwdin's method, and our own script averages over energy, so counts and shares are approximate.", "A shell's centre is the mean energy of the middle 80% of its filled states, over all its element's atoms, and its marks are the means around their 10% and 90% points. Its count includes its share of the bonds, so a formally empty shell has one too.", "Energies are from the Fermi level, and states are counted down to −12 eV, or −17 for Hf 5d. A shell may have gaps between its marks, so its centre is a mean and needn't be a level. Weight in a distant band can pull a mark far out, and the centre too.", "Densities of states are of both spins, and are converged to about 5%, except beside narrow peaks and in dips. Those at the Fermi level are averaged over about 0.1 eV, so beside a steep edge they take in its tail.", "The rest of the states lies in shells that aren't named, such as most elements' outer s, or in no orbital, as between the atoms. Most metals' empty p shells aren't projected on, so their neighbours' counts and shares take in part of that weight.", "These states are calculated without spin–orbit coupling, which would split Hf 5d."], "caution": "The crystal's structure or ground state is in some doubt; see the notes after the results.", "values": {"filled_shells": {"Hf 5d": {"electrons_per_atom": 2.9, "centre_eV": -2.98, "lower_mark_eV": -5.4, "upper_mark_eV": -0.4}, "Pd 4d": {"electrons_per_atom": 9.2, "centre_eV": -3.59, "lower_mark_eV": -5.2, "upper_mark_eV": -1.9}, "Cu 3d": {"electrons_per_atom": 9.7, "centre_eV": -3.03, "lower_mark_eV": -4.5, "upper_mark_eV": -2.0}}, "states_at_the_fermi_level_per_eV_per_atom": 0.39, "mean_states_per_eV_per_atom_in_ranges_from_the_fermi_level": {"−1.5 to 0 eV": 0.48, "−0.3 to 0 eV": 0.42, "0 to 0.3 eV": 0.36, "0 to 1.5 eV": 0.44}, "shares_at_the_fermi_level_percent": {"Hf 5d": 47, "Pd 4d": 16, "Cu 3d": 6, "the rest": 31}, "states_at_the_fermi_level_per_eV_per_atom_of_its_element": {"Hf 5d": 0.73, "Pd 4d": 0.13, "Cu 3d": 0.088}}, "structure": {"origin_choice": 2, "cell": {"a": 4.567, "b": 5.55, "c": 4.827}, "sites": [["Hf", "2a", 0.25, 0.25, 0.1574], ["Pd", "4e", 0.25, 0.5003, 0.6745], ["Cu", "2b", 0.25, 0.75, 0.187]], "relaxed_in": "r²SCAN", "starting_structure": "a calculated one from the Alexandria database"}, "ground_state": {"method": "r²SCAN", "program": "our DFT code", "energy_above_hull_meV_per_atom": 32, "magnetic_order": "none"}, "notes_on_the_results": {"notes": ["Within 1.5 eV of the Fermi level the density of states, per eV and atom and averaged over about 0.1 eV, is highest (0.89) at the lower end of that range. Within 1.5 eV of the Fermi level it is lowest (0.33) at +0.30 eV.", "The remaining notes are on the crystal's structure and ground state.", "Another structure of this formula, one from OQMD in space group I4/mmm, lies 11 meV per atom below the crystal."]}, "run_times": {"this_property": ["Our DFT code, r²SCAN single point with density of states (8 atoms, 448 k-points, 2,520-point k-mesh for the density of states): 29 s on 16 vCPUs (AMD EPYC)."]}}